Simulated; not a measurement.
{"material": "Cmcm YSi(001) on P4₂/n Nb₃Si(100)", "family": "joints between two conductors", "design": {"substrate": "Nb3Si", "film": "YSi", "fit": 1}, "method": "One abrupt interface between two stoichiometric slabs in vacuum, at 0 K, with the film strained to the substrate. Indices are on the axes of each space group's standard setting. Each crystal was relaxed beforehand in r²SCAN+rVV10 in VASP. The learned potential PET-MAD ranked its faces and endings, and with D3 chose the arrangement, and but for magnetic metals and some other magnets set the film's thinning and inner displacements and each slab's far face, which DFT holds as they are. r²SCAN+rVV10 in our DFT code (PAW, 480 eV, dipole correction) relaxed up to 6 Å on each side of the interface, and the same atoms of each slab alone, for up to three pairs of endings. The values are those of the pair with the highest work of separation less the cost of its two cuts, which is the potential's less what the bare slabs gain in DFT.", "check_against_measurements": {"summary": "The works were compared with published values for 30 pairs. The 6 pairs of solid elements, whose values rest on estimated surface energies, were 0.27 J/m² off (root mean square), but the 24 of a metal on a carbide, nitride or boride, mostly measured as liquid drops and then raised by 28% (the median by which the solid metals' calculated surface energies exceed their liquids' measured surface tensions), were 1.3 J/m² too high on average, and their differences hardly beat predicting none (1.15 against 1.26 J/m²). The work functions of 41 faces, nearly all of elements, were 0.31 eV off, and 0.11 eV too low on average. Works between other compounds, and the distance, are unchecked. About a fifth of the library was added after this comparison: most of its magnets, ordered alloys and semimetals, every crystal of over 24 atoms, and those with Pr, Nd or a noble gas.", "properties": {"work of separation": {"bar": "missed, with an error in a change of 1.18 J/m², against a bar of 0.45 and 1.44 for predicting no change", "least_change_taken_as_resolved": "1.45 J/m²"}, "contact potential": {"bar": "missed, with an error in a change of 0.41 eV, against a bar of 0.30 and 0.82 for predicting no change", "least_change_taken_as_resolved": "0.45 eV"}}}, "warnings": ["Only those faces of Nb₃Si that have small cells were tried, so it may have one of lower energy.", "Nothing tests how far the two crystals would react in time, or whether this interface could be grown. Other faces, endings or oxygen contents can give very different values."], "substrate": {"formula": "Nb3Si", "space_group": "P4_2/n", "lattice_lengths_A": [10.206, 10.206, 5.192], "face": "(100)", "cells_in_the_ending": 1, "outer_planes_before_relaxing": "Nb₂, NbSi at 0.8 Å, NbSi at 1.2 Å, Nb₂ at 1.9 Å", "on_the_relaxed_bare_face": "each element's outermost atom lies at a depth of 0.0 Å for Nb and 0.3 Å for Si", "bare_work_function_eV": 3.65}, "film": {"formula": "YSi", "space_group": "Cmcm", "lattice_lengths_A": [4.276, 10.526, 3.837], "face": "(001)", "cells_in_the_ending": 1, "outer_planes_before_relaxing": "YSi, YSi at 1.9 Å", "on_the_relaxed_bare_face": "each element's outermost atom lies at a depth of 0.0 Å for Y and 0.0 Å for Si", "note": "The lattice lengths are the unstrained crystal's, and the bare levels the strained film's.", "bare_work_function_eV": 3.03}, "fit": "5 cells of YSi(001) on 2 of Nb₃Si(100), with [010] along [001], in 106.0 Å² and 156 atoms; the film is strained by −1.3% and −4.5% in the plane and +2.6% along its normal", "values": {"work_of_separation_J_per_m2": 2.72, "shortest_distance_across_A": 2.52, "contact_potential_eV": -0.62}, "standard_errors": {"work_of_separation_J_per_m2": 0.02, "contact_potential_eV": 0.33, "shortest_distance_across_A": 0.09}, "definitions": {"work_of_separation_J_per_m2": "The energy to part the interface into two relaxed slabs, with the film still strained.", "shortest_distance_across_A": "The shortest distance between an atom of the substrate and one of the film.", "contact_potential_eV": "The film's work function less the substrate's, on the bare faces that join.", "standard_errors": "Rough allowances for tied endings, a field in a slab, charge in r²SCAN's bands or a semimetal's gap on the k-mesh. They aren't statistical, and leave out the method's own error."}, "search": ["the learned potential PET-MAD, with D3's dispersion, relaxed 48 placings of 3 pairs of endings, and has a work of separation of 2.95 J/m² for this one", "Nb₃Si ends, before relaxing and in one cell of its face, in Nb₂, NbSi at 0.8 Å, NbSi at 1.2 Å, Nb₂ at 1.9 Å", "YSi ends, before relaxing and in one cell of its face, in YSi, YSi at 1.9 Å"], "other_endings": ["in the same DFT with Nb₃Si ending in NbSi, Nb at 0.6 Å, Nb₂ at 1.2 Å, NbSi at 1.9 Å (the cut goes through a plane of Nb₂Si, and leaves it partly filled, with NbSi), which ranks 0.05 J/m² behind: contact potential −1.29 eV and work of separation 2.77 J/m², with a bare work function of 4.32 eV for Nb₃Si and Si–Si nearest across (its joined cell's furthest atom, of Si, moved 2.09 Å; less sure, for a rearranged joined cell and the start of a reaction or of mixing)", "in the same DFT with Nb₃Si ending in Nb, Nb₂Si at 0.6 Å, Nb₂Si at 1.5 Å, Nb at 2.1 Å, which ranks 0.16 J/m² behind: contact potential −0.85 eV and work of separation 2.56 J/m², with a bare work function of 3.88 eV for Nb₃Si and Si–Nb nearest across (its joined cell's furthest atom, of Si, moved 1.61 Å; less sure, for a rearranged joined cell and the start of a reaction or of mixing)", "another pair of endings ties with the first, in this ranking or in the potential's alone, so its values could have come first"], "bonding": "shortest distance across 2.52 Å (Si–Nb, the film's atom first); contacts within 1.17 times their covalent radii and 0.7 Å of both atoms' shortest: Si–Nb 11.3 per nm² at 2.52–3.13 Å, Y–Si 5.7 per nm² at 2.70–3.35 Å, Y–Nb 7.5 per nm² at 2.77–3.58 Å", "structure": {"cell_A": [[-10.384, 0.0, 0.0], [-5.192, -10.206, 0.0], [0.0, 0.0, 40.32]], "symbols": "Nb Nb Si Nb Nb Si Nb Nb Nb Nb Si Nb Nb Si Nb Nb Nb Nb Si Nb Nb Si Nb Nb Nb Nb Si Nb Nb Si Nb Nb Nb Nb Si Nb Nb Si Nb Nb Nb Nb Si Nb Nb Si Nb Nb Nb Nb Si Nb Nb Si Nb Nb Nb Nb Si Nb Nb Si Nb Nb Nb Nb Si Nb Nb Si Nb Nb Nb Nb Si Nb Nb Si Nb Nb Nb Nb Si Nb Nb Si Nb Nb Nb Nb Si Nb Nb Si Nb Nb Y Si Y Si Y Si Y Si Y Si Y Si Y Si Y Si Y Si Y Si Y Si Y Si Y Si Y Si Y Si Y Si Y Si Y Si Y Si Y Si Y Si Y Si Y Si Y Si Y Si Y Si Y Si Y Si Y Si Y Si", "substrate_atoms": 96, "positions_from_the_learned_potential_A": [[-8.98, -5.08, 7.22], [-5.12, -2.48, 7.95], [-6.38, -4.98, 7.48], [-7.69, -7.84, 7.94], [-10.25, -7.06, 8.54], [-6.55, -0.22, 8.31], [-7.72, -2.99, 8.71], [-9.12, -0.08, 9.05], [-7.65, -5.95, 9.73], [-10.28, -4.24, 9.81], [-8.9, -8.13, 10.39], [-6.34, -8.75, 10.43], [-6.45, -1.46, 10.72], [-9.05, -2.09, 10.78], [-10.22, -6.14, 11.5], [-7.66, -4.19, 11.63], [-9.2, -10.07, 12.07], [-7.71, -7.28, 12.56], [-6.64, -9.92, 12.72], [-10.31, -3.16, 12.8], [-7.86, -1.94, 13.54], [-6.34, -5.39, 13.63], [-5.27, -8.03, 13.78], [-8.96, -5.27, 14.23], [-5.36, -0.86, 14.73], [-7.96, -9.22, 14.86], [-9.24, -3.0, 15.44], [-6.61, -3.61, 15.56], [-6.61, -6.59, 15.89], [-9.24, -7.2, 16.01], [-7.96, -0.96, 16.58], [-5.37, -9.37, 16.7], [-8.99, -4.97, 17.19], [-5.25, -2.14, 17.65], [-6.38, -4.86, 17.78], [-7.9, -8.26, 17.97], [-10.39, -7.17, 18.59], [-6.6, -0.21, 18.71], [-7.72, -2.91, 18.73], [-9.18, -0.11, 19.39], [-7.75, -5.85, 19.84], [-10.23, -4.31, 20.01], [-9.0, -8.01, 20.66], [-6.43, -8.68, 20.91], [-6.43, -1.51, 20.92], [-9.08, -2.19, 20.74], [-11.0, -6.37, 21.44], [-7.36, -3.83, 21.92], [-3.79, -5.08, 7.22], [-10.31, -2.48, 7.95], [-11.57, -4.98, 7.48], [-12.88, -7.84, 7.94], [-5.06, -7.06, 8.54], [-1.36, -0.22, 8.31], [-2.53, -2.99, 8.71], [-3.92, -0.08, 9.05], [-12.84, -5.95, 9.73], [-5.09, -4.24, 9.81], [-14.09, -8.13, 10.39], [-11.54, -8.75, 10.43], [-1.26, -1.46, 10.72], [-3.85, -2.09, 10.78], [-5.03, -6.14, 11.5], [-2.47, -4.19, 11.63], [-14.39, -10.07, 12.07], [-12.91, -7.28, 12.56], [-11.84, -9.92, 12.72], [-5.12, -3.16, 12.8], [-2.67, -1.94, 13.54], [-11.53, -5.39, 13.63], [-10.46, -8.03, 13.78], [-3.77, -5.27, 14.23], [-10.56, -0.86, 14.73], [-13.15, -9.22, 14.86], [-4.05, -3.0, 15.44], [-11.8, -3.61, 15.56], [-11.8, -6.59, 15.89], [-4.05, -7.2, 16.01], [-2.74, -0.98, 16.66], [-10.53, -9.36, 16.67], [-3.81, -4.94, 17.18], [-10.43, -2.16, 17.74], [-11.51, -4.79, 17.8], [-13.1, -8.32, 17.89], [-5.26, -7.16, 18.56], [-1.42, -0.22, 18.89], [-2.5, -2.87, 18.85], [-4.03, -0.09, 19.45], [-12.94, -6.05, 19.56], [-5.09, -4.03, 19.85], [-14.21, -8.11, 20.49], [-11.71, -8.87, 20.87], [-1.25, -1.56, 21.22], [-3.82, -2.03, 21.04], [-5.31, -6.06, 21.22], [-2.55, -4.26, 21.32], [-6.84, -7.84, 33.1], [-9.97, -7.84, 33.07], [-9.12, -9.88, 31.12], [-6.19, -9.88, 31.14], [-6.9, -7.84, 29.17], [-9.85, -7.84, 29.15], [-9.12, -9.89, 27.24], [-6.19, -9.91, 27.22], [-6.89, -7.91, 25.31], [-9.81, -7.92, 25.25], [-9.21, -9.97, 22.95], [-6.27, -9.91, 23.21], [-12.03, -9.88, 33.1], [-15.16, -9.88, 33.07], [-9.12, -1.71, 31.12], [-6.19, -1.72, 31.14], [-12.09, -9.88, 29.17], [-15.04, -9.88, 29.15], [-9.15, -1.74, 27.18], [-6.18, -1.7, 27.26], [-12.11, -9.87, 25.36], [-15.07, -9.83, 25.29], [-9.07, -1.45, 23.34], [-6.29, -1.76, 23.49], [-1.65, -1.71, 33.1], [-4.78, -1.71, 33.07], [-3.93, -3.75, 31.12], [-11.38, -3.76, 31.14], [-1.7, -1.71, 29.17], [-4.66, -1.72, 29.15], [-3.91, -3.73, 27.23], [-11.37, -3.76, 27.18], [-1.68, -1.78, 25.11], [-4.64, -1.66, 25.29], [-4.2, -3.66, 23.38], [-10.89, -3.82, 22.82], [-6.84, -3.75, 33.1], [-9.97, -3.76, 33.07], [-9.12, -5.8, 31.12], [-6.19, -5.8, 31.14], [-6.9, -3.75, 29.17], [-9.85, -3.76, 29.15], [-9.14, -5.79, 27.16], [-6.17, -5.82, 27.26], [-6.92, -3.74, 25.41], [-9.77, -3.78, 25.05], [-8.84, -6.11, 23.2], [-6.15, -5.73, 23.57], [-12.03, -5.8, 33.1], [-4.78, -5.8, 33.07], [-14.32, -7.84, 31.12], [-11.38, -7.84, 31.14], [-12.09, -5.8, 29.17], [-4.66, -5.8, 29.15], [-14.31, -7.84, 27.23], [-11.36, -7.81, 27.21], [-12.01, -5.72, 25.07], [-4.6, -5.77, 25.36], [-14.31, -7.78, 23.29], [-11.39, -7.96, 23.41]], "relaxed_positions_A": [[-8.98, -5.08, 7.22], [-5.12, -2.48, 7.95], [-6.38, -4.98, 7.48], [-7.69, -7.84, 7.94], [-10.25, -7.06, 8.54], [-6.55, -0.22, 8.31], [-7.72, -2.99, 8.71], [-9.12, -0.08, 9.05], [-7.65, -5.95, 9.73], [-10.28, -4.24, 9.81], [-8.9, -8.13, 10.39], [-6.34, -8.75, 10.43], [-6.45, -1.46, 10.72], [-9.05, -2.09, 10.78], [-10.22, -6.14, 11.5], [-7.66, -4.19, 11.63], [-9.2, -10.07, 12.07], [-7.71, -7.28, 12.56], [-6.64, -9.92, 12.72], [-10.31, -3.16, 12.8], [-7.86, -1.94, 13.54], [-6.34, -5.39, 13.63], [-5.27, -8.03, 13.78], [-8.96, -5.27, 14.23], [-5.36, -0.86, 14.73], [-7.96, -9.22, 14.86], [-9.24, -3.0, 15.44], [-6.61, -3.61, 15.56], [-6.61, -6.59, 15.89], [-9.24, -7.2, 16.01], [-7.94, -0.95, 16.58], [-5.38, -9.36, 16.71], [-8.96, -4.98, 17.21], [-5.24, -2.13, 17.66], [-6.34, -4.85, 17.79], [-7.89, -8.26, 17.95], [-10.36, -7.17, 18.6], [-6.62, -0.23, 18.73], [-7.71, -2.91, 18.73], [-9.2, -0.1, 19.35], [-7.71, -5.88, 19.84], [-10.24, -4.23, 20.09], [-8.95, -8.04, 20.67], [-6.39, -8.71, 20.91], [-6.35, -1.5, 20.95], [-9.0, -2.14, 20.78], [-10.92, -6.42, 21.39], [-7.28, -3.88, 21.84], [-3.79, -5.08, 7.22], [-10.31, -2.48, 7.95], [-11.57, -4.98, 7.48], [-12.88, -7.84, 7.94], [-5.06, -7.06, 8.54], [-1.36, -0.22, 8.31], [-2.53, -2.99, 8.71], [-3.92, -0.08, 9.05], [-12.84, -5.95, 9.73], [-5.09, -4.24, 9.81], [-14.09, -8.13, 10.39], [-11.54, -8.75, 10.43], [-1.26, -1.46, 10.72], [-3.85, -2.09, 10.78], [-5.03, -6.14, 11.5], [-2.47, -4.19, 11.63], [-14.39, -10.07, 12.07], [-12.91, -7.28, 12.56], [-11.84, -9.92, 12.72], [-5.12, -3.16, 12.8], [-2.67, -1.94, 13.54], [-11.53, -5.39, 13.63], [-10.46, -8.03, 13.78], [-3.77, -5.27, 14.23], [-10.56, -0.86, 14.73], [-13.15, -9.22, 14.86], [-4.05, -3.0, 15.44], [-11.8, -3.61, 15.56], [-11.8, -6.59, 15.89], [-4.05, -7.2, 16.01], [-2.74, -0.96, 16.65], [-10.53, -9.36, 16.69], [-3.77, -4.94, 17.2], [-10.41, -2.13, 17.73], [-11.47, -4.78, 17.82], [-13.09, -8.31, 17.88], [-5.23, -7.13, 18.59], [-1.43, -0.23, 18.86], [-2.49, -2.84, 18.83], [-4.02, -0.08, 19.43], [-12.89, -6.07, 19.58], [-5.06, -4.04, 19.87], [-14.16, -8.13, 20.52], [-11.67, -8.89, 20.91], [-1.17, -1.5, 21.19], [-3.76, -2.03, 21.06], [-5.13, -6.03, 21.28], [-2.44, -4.24, 21.29], [-6.87, -7.85, 33.18], [-10.0, -7.85, 33.16], [-9.16, -9.89, 31.21], [-6.22, -9.89, 31.22], [-6.93, -7.85, 29.25], [-9.88, -7.85, 29.24], [-9.17, -9.89, 27.31], [-6.27, -9.91, 27.3], [-6.93, -7.9, 25.34], [-9.85, -7.93, 25.31], [-9.21, -9.97, 22.99], [-6.27, -9.9, 23.25], [-12.06, -9.89, 33.18], [-15.2, -9.89, 33.16], [-9.16, -1.72, 31.21], [-6.22, -1.73, 31.22], [-12.12, -9.89, 29.25], [-15.08, -9.89, 29.24], [-9.2, -1.73, 27.26], [-6.25, -1.71, 27.33], [-12.13, -9.87, 25.35], [-15.1, -9.84, 25.31], [-9.09, -1.55, 23.42], [-6.28, -1.8, 23.5], [-1.68, -1.72, 33.18], [-4.81, -1.73, 33.16], [-3.97, -3.77, 31.21], [-11.41, -3.77, 31.22], [-1.74, -1.72, 29.25], [-4.69, -1.73, 29.24], [-3.97, -3.75, 27.3], [-11.45, -3.77, 27.24], [-1.72, -1.75, 25.2], [-4.69, -1.67, 25.33], [-4.14, -3.68, 23.4], [-11.05, -3.78, 23.07], [-6.87, -3.77, 33.18], [-10.0, -3.77, 33.16], [-9.16, -5.81, 31.21], [-6.22, -5.81, 31.22], [-6.93, -3.77, 29.25], [-9.88, -3.77, 29.24], [-9.19, -5.81, 27.26], [-6.23, -5.83, 27.33], [-6.95, -3.77, 25.43], [-9.85, -3.79, 25.2], [-8.92, -6.0, 23.33], [-6.16, -5.74, 23.56], [-12.06, -5.81, 33.18], [-4.81, -5.81, 33.16], [-14.35, -7.85, 31.21], [-11.41, -7.85, 31.22], [-12.12, -5.81, 29.25], [-4.69, -5.81, 29.24], [-14.36, -7.85, 27.3], [-11.44, -7.83, 27.29], [-12.06, -5.77, 25.16], [-4.67, -5.78, 25.4], [-14.34, -7.82, 23.34], [-11.37, -7.94, 23.43]], "largest_force_eV_per_A": 0.048}, "run_times": ["structure search with the learned potential PET-MAD and D3 (156 atoms): 317 s on 16 vCPUs (AMD EPYC).", "r²SCAN+rVV10 relaxation of a slab in our DFT code, 7 runs (60 to 156 atoms): 107 to 694 s each on 16 vCPUs (AMD EPYC, Intel Xeon).", "r²SCAN+rVV10 single point of a slab in our DFT code, 3 runs (156 atoms): 199 to 306 s each on 60 vCPUs (AMD EPYC, Intel Xeon).", "r²SCAN+rVV10 single point of a slab in our DFT code, 4 runs (60 to 96 atoms): 28 to 143 s each on 16 vCPUs (AMD EPYC, Intel Xeon)."]}